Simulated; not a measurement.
{"material": "amorphous Al₀.₆Mg₀.₄O₁.₃ on monolayer WS₂", "family": "amorphous insulators on monolayer channels", "design": {"channel": "WS2", "host": "Al", "guest": "Mg", "share": 0.4, "nitrogen": 0}, "what": "one periodic stack of amorphous Al₀.₆Mg₀.₄O₁.₃ and monolayer WS₂, with two interfaces", "formula": "Al36Mg24W12H8O82S24", "method": "A stack is periodic, with one perfect trigonal prismatic sheet of 12 formula units between the two faces of a film of the insulator. The film was melted and quenched alone by the learned potential PET-MAD, with every mass set to 25 u, and four hydrogens on each face, which extra anions balance (two H₂O in an oxide). Restraints kept it within 21 Å, the anions apart, and each hydrogen on an anion near its face. That potential, with D3's dispersion, laid the sheet on the film and set the stack's height. Then r²SCAN+rVV10 relaxed its atoms for up to about eight steps at Γ, and r²SCAN at one other k-point lined up the sheet and the film's middle by the potentials at their atoms. The insulator's edges are medians over 6 cells of the glass alone, which PET-MAD quenched and r²SCAN relaxed. They are from PBE0 with 1/ε∞ of exact exchange, in one snapshot of PET-MAD's zero-point and 300 K vibrations. The sheet is cut from the 2H crystal, as r²SCAN+rVV10 relaxes that. Its edges are the free sheet's in HSE06, each moved as spin–orbit coupling moves r²SCAN's. The code is our DFT code, but for the crystal, the spin–orbit shifts and the glass's ε∞, which are VASP's.", "check_against_measurements": {"summary": "This method failed its check, against 20 barriers for holes by photoemission on MoS₂ and WS₂ of one or more layers. A change of insulator was 1.31 eV off (root mean square), where 0.5 was allowed and predicting no change gives 1.28. The values were 1.0 eV off, and the worst, one each of TiO₂ and ZnO, 2.5 eV. Three changes of channel on silica were 0.95 eV off, against 0.57. Six conduction edges by internal photoemission were from 0.4 eV too low to 1.4 eV too high. These figures are from before hydrogen was tethered to the anions in the melt. The channel's gap, which the barrier for electrons subtracts, is unchecked, as are the density, the permittivity and the bonds.", "properties": {}}, "caveats": ["The barriers rest on the dipoles of the film's faces, which the potential and the assumed amount of hydrogen set, and the standard errors leave that out. The potential feels no long-range field, and nothing keeps a film unpolarised. So a stack's barriers are for the film's middle, between faces whose own can differ by 2 eV. An insulator that is grown on a sheet may meet it quite differently, and its screening of the sheet's gap isn't included.", "A stack has a gap if r²SCAN gives it over 0.3 eV at its one k-point. The others are averaged in, and the mean is unsound if they are the majority.", "By our own rule, a cell is partly crystallised if its cations' strongest Bragg peak is over half a perfect crystal's. Glassy ones have 0.15 to 0.4 of it, and some lie between.", "The hybrid's gaps of these glasses can miss those of real films by about 2 eV either way. Silica's is 9.9 eV against a measured 8.9 (Afanas'ev and Stesmans, 2000).", "The quick quench leaves defects in some films, such as molecules of water, or silicon with under four anions."], "against_photoemission": "This very pair wasn't compared. In the check's Al₂O₃ on monolayer WS₂, the barrier for holes is 0.32 eV above one group's measured value. This design may miss by another amount.", "this_stack": {"electron_barrier_ev": 2.669, "hole_barrier_ev": 2.093, "r2scan_gap_at_one_k_point_ev": 1.884}, "mean_of_all_stacks": {"electron_barrier_ev": 2.429, "hole_barrier_ev": 2.337, "percent_with_a_gap": 100.0}, "partly_crystallised": false, "strongest_bragg_peak_of_the_cations": 0.209, "closest_pair_across_without_hydrogen": {"atoms": "S–Mg", "angstrom": 2.77}, "hydrogens_on_no_anion": 0, "oxygens_with_two_or_more_hydrogens": 1, "quench_ps": 15.0, "structure_from_learned_potential": {"lattice_angstrom": [[10.97, 0.0, 0.0], [-5.485, 9.5, 0.0], [0.0, 0.0, 25.515]], "sites_fractional": [["W", 0.1494, 0.6889, 0.0602], ["S", 0.8162, 0.3554, 0.0001], ["S", 0.8158, 0.3565, 0.1221], ["W", 0.3145, 0.022, 0.0607], ["S", 0.9829, 0.688, 0.9989], ["S", 0.9826, 0.6902, 0.121], ["W", 0.1482, 0.1886, 0.0602], ["S", 0.8148, 0.8547, 0.9977], ["S", 0.816, 0.8551, 0.1183], ["W", 0.3155, 0.5224, 0.0606], ["S", 0.9836, 0.1918, 0.9986], ["S", 0.9805, 0.1871, 0.1213], ["W", 0.4819, 0.8552, 0.0595], ["S", 0.1489, 0.5219, 0.9993], ["S", 0.1495, 0.5233, 0.1219], ["W", 0.4817, 0.3557, 0.061], ["S", 0.1506, 0.0238, 0.9984], ["S", 0.1471, 0.0216, 0.1214], ["W", 0.6471, 0.6872, 0.059], ["S", 0.316, 0.3561, 0.9994], ["S", 0.3146, 0.3555, 0.1219], ["W", 0.8166, 0.0242, 0.0586], ["S", 0.4806, 0.6878, 0.9985], ["S", 0.4839, 0.6905, 0.121], ["W", 0.6487, 0.1907, 0.0609], ["S", 0.3156, 0.8561, 0.9989], ["S", 0.3166, 0.8556, 0.1214], ["W", 0.8159, 0.5225, 0.0605], ["S", 0.4807, 0.189, 0.0006], ["S", 0.4818, 0.189, 0.1224], ["W", 0.9842, 0.8562, 0.0589], ["S", 0.6484, 0.5198, 0.9989], ["S", 0.6496, 0.524, 0.1214], ["W", 0.9829, 0.356, 0.0609], ["S", 0.6482, 0.026, 0.9992], ["S", 0.6493, 0.0225, 0.1202], ["Al", 0.6956, 0.5578, 0.4728], ["Mg", 0.7899, 0.3331, 0.732], ["Al", 0.5851, 0.258, 0.4686], ["Mg", 0.7634, 0.2109, 0.5791], ["Al", 0.2818, 0.0727, 0.6945], ["Mg", 0.3151, 0.295, 0.3073], ["O", 0.1865, 0.3983, 0.5432], ["Mg", 0.3023, 0.0739, 0.5626], ["Mg", 0.9359, 0.0119, 0.4126], ["O", 0.6701, 0.7151, 0.6504], ["Mg", 0.3969, 0.5448, 0.546], ["Al", 0.0057, 0.2263, 0.3045], ["O", 0.6259, 0.4049, 0.5142], ["Al", 0.0374, 0.6369, 0.7403], ["O", 0.9114, 0.5206, 0.8874], ["O", 0.8979, 0.8322, 0.3832], ["Mg", 0.3628, 0.8191, 0.746], ["O", 0.2639, 0.4008, 0.7905], ["O", 0.3902, 0.1408, 0.475], ["O", 0.4103, 0.2435, 0.3641], ["O", 0.6426, 0.1529, 0.6983], ["Al", 0.4118, 0.4981, 0.4193], ["O", 0.4627, 0.7163, 0.5936], ["O", 0.973, 0.3455, 0.4601], ["Mg", 0.9414, 0.6599, 0.837], ["O", 0.6683, 0.903, 0.5211], ["Mg", 0.8919, 0.9072, 0.6608], ["O", 0.9652, 0.2544, 0.7562], ["O", 0.7259, 0.9009, 0.7979], ["O", 0.8649, 0.8723, 0.5799], ["O", 0.6423, 0.2815, 0.6014], ["O", 0.9277, 0.2904, 0.352], ["Al", 0.6182, 0.9969, 0.3977], ["Al", 0.6606, 0.014, 0.6749], ["O", 0.386, 0.1202, 0.6392], ["O", 0.3966, 0.8939, 0.5343], ["Al", 0.2569, 0.8264, 0.3357], ["Mg", 0.5562, 0.5702, 0.2945], ["Mg", 0.9075, 0.0959, 0.8079], ["O", 0.5511, 0.1135, 0.411], ["O", 0.8422, 0.0536, 0.6769], ["Al", 0.2504, 0.2288, 0.7846], ["O", 0.6312, 0.3943, 0.6986], ["O", 0.358, 0.0117, 0.7429], ["O", 0.9519, 0.0513, 0.8817], ["O", 0.3221, 0.2513, 0.7181], ["Al", 0.4145, 0.5662, 0.7729], ["Al", 0.71, 0.6991, 0.583], ["O", 0.1371, 0.287, 0.6584], ["O", 0.7823, 0.056, 0.4293], ["O", 0.3943, 0.223, 0.8122], ["O", 0.6703, 0.2864, 0.3245], ["Mg", 0.582, 0.7559, 0.4698], ["Al", 0.7451, 0.4453, 0.3632], ["Al", 0.033, 0.9089, 0.7532], ["O", 0.6834, 0.1952, 0.5022], ["O", 0.1877, 0.5267, 0.3945], ["O", 0.8273, 0.1914, 0.86], ["O", 0.1914, 0.6297, 0.7395], ["O", 0.6198, 0.8818, 0.8934], ["Mg", 0.0615, 0.4695, 0.5251], ["Al", 0.2151, 0.7602, 0.5493], ["O", 0.2395, 0.8065, 0.4093], ["O", 0.3854, 0.6, 0.4675], ["O", 0.6131, 0.622, 0.4236], ["Al", 0.0024, 0.4269, 0.3988], ["O", 0.3002, 0.3294, 0.4462], ["O", 0.5228, 0.8483, 0.6966], ["Mg", 0.1287, 0.2263, 0.4969], ["O", 0.1748, 0.3625, 0.2999], ["O", 0.3994, 0.5548, 0.7025], ["O", 0.6483, 0.278, 0.7909], ["O", 0.8689, 0.196, 0.2601], ["Mg", 0.7572, 0.5924, 0.6768], ["O", 0.6519, 0.7607, 0.3207], ["O", 0.084, 0.0721, 0.786], ["O", 0.6601, 0.4045, 0.4239], ["O", 0.1565, 0.8801, 0.5473], ["Al", 0.8255, 0.1863, 0.478], ["Al", 0.4792, 0.1197, 0.7949], ["O", 0.0953, 0.8255, 0.3317], ["Mg", 0.9858, 0.8475, 0.5179], ["O", 0.0987, 0.968, 0.6893], ["O", 0.9467, 0.6051, 0.681], ["Al", 0.97, 0.2327, 0.6882], ["O", 0.4023, 0.5077, 0.3502], ["O", 0.9302, 0.4928, 0.7838], ["Mg", 0.7853, 0.3469, 0.8492], ["Al", 0.3076, 0.1844, 0.4216], ["Al", 0.4973, 0.1512, 0.3486], ["O", 0.71, 0.5611, 0.331], ["O", 0.1777, 0.652, 0.4933], ["Al", 0.7375, 0.747, 0.7868], ["O", 0.2771, 0.6895, 0.3097], ["O", 0.761, 0.9604, 0.2206], ["Al", 0.288, 0.6814, 0.4379], ["O", 0.8524, 0.7939, 0.7322], ["Al", 0.9889, 0.5193, 0.6294], ["O", 0.9693, 0.009, 0.4874], ["O", 0.776, 0.5891, 0.5994], ["Al", 0.8483, 0.9905, 0.5366], ["O", 0.5819, 0.578, 0.7792], ["O", 0.148, 0.6314, 0.5988], ["Al", 0.7715, 0.2082, 0.3121], ["Mg", 0.389, 0.9584, 0.4586], ["O", 0.6147, 0.6337, 0.5248], ["O", 0.8964, 0.4351, 0.5681], ["O", 0.6279, 0.2398, 0.9], ["Mg", 0.5578, 0.3865, 0.77], ["Mg", 0.6323, 0.0681, 0.8944], ["Al", 0.2024, 0.2988, 0.5925], ["Mg", 0.0094, 0.7296, 0.4039], ["Al", 0.5642, 0.2334, 0.6605], ["Mg", 0.7587, 0.9447, 0.2971], ["O", 0.4276, 0.7175, 0.7991], ["Mg", 0.0998, 0.4456, 0.7775], ["O", 0.5123, 0.9937, 0.8248], ["Al", 0.322, 0.3828, 0.6773], ["O", 0.9247, 0.3549, 0.6643], ["O", 0.3793, 0.4164, 0.6125], ["Al", 0.7292, 0.7055, 0.3667], ["Mg", 0.7888, 0.8657, 0.8906], ["Al", 0.0726, 0.9727, 0.3375], ["O", 0.6394, 0.0196, 0.6076], ["O", 0.1958, 0.091, 0.2879], ["O", 0.1396, 0.064, 0.3998], ["O", 0.8192, 0.7381, 0.8446], ["O", 0.9587, 0.054, 0.3264], ["O", 0.0661, 0.7817, 0.7804], ["O", 0.4481, 0.4105, 0.2522], ["Al", 0.5035, 0.703, 0.6597], ["Al", 0.259, 0.5333, 0.3302], ["Al", 0.5649, 0.8654, 0.8285], ["O", 0.4864, 0.8423, 0.4276], ["O", 0.8774, 0.6795, 0.4742], ["O", 0.1813, 0.1547, 0.56], ["O", 0.3878, 0.9963, 0.3182], ["Al", 0.5359, 0.8873, 0.5644], ["O", 0.8955, 0.1675, 0.5402], ["O", 0.9237, 0.5256, 0.3822], ["O", 0.6665, 0.0343, 0.3321], ["Al", 0.7341, 0.4349, 0.5673], ["H", 0.8127, 0.0675, 0.2233], ["H", 0.2617, 0.0569, 0.2822], ["H", 0.7977, 0.9291, 0.1925], ["H", 0.4211, 0.396, 0.216], ["H", 0.5507, 0.2549, 0.9071], ["H", 0.8934, 0.196, 0.8863], ["H", 0.895, 0.5257, 0.9239], ["H", 0.042, 0.0588, 0.8867]]}, "structure_after_r2scan": {"lattice_angstrom": [[10.97, 0.0, 0.0], [-5.485, 9.5, 0.0], [0.0, 0.0, 25.515]], "sites_fractional": [["W", 0.1373, 0.6924, 0.0616], ["S", 0.8042, 0.3589, 0.0012], ["S", 0.8037, 0.3605, 0.1239], ["W", 0.3031, 0.0259, 0.0619], ["S", 0.9714, 0.6922, 0.9998], ["S", 0.971, 0.694, 0.1227], ["W", 0.1364, 0.1922, 0.0611], ["S", 0.8033, 0.8586, 0.9988], ["S", 0.8041, 0.8578, 0.1199], ["W", 0.3036, 0.5264, 0.0616], ["S", 0.9712, 0.1953, 0.9997], ["S", 0.9695, 0.191, 0.1229], ["W", 0.47, 0.859, 0.0609], ["S", 0.1364, 0.5253, 0.0002], ["S", 0.1377, 0.5267, 0.1236], ["W", 0.4697, 0.3591, 0.0617], ["S", 0.1389, 0.0273, 0.9992], ["S", 0.1355, 0.0251, 0.1228], ["W", 0.6349, 0.6909, 0.0601], ["S", 0.3036, 0.3596, 0.0], ["S", 0.3024, 0.3588, 0.123], ["W", 0.8039, 0.0273, 0.0603], ["S", 0.4682, 0.6917, 0.9992], ["S", 0.4713, 0.6933, 0.1227], ["W", 0.6364, 0.1942, 0.0622], ["S", 0.3033, 0.8596, 0.9998], ["S", 0.3042, 0.859, 0.123], ["W", 0.8039, 0.5264, 0.0616], ["S", 0.4691, 0.1924, 0.0009], ["S", 0.4691, 0.1927, 0.1238], ["W", 0.972, 0.8595, 0.0601], ["S", 0.6363, 0.5238, 0.9994], ["S", 0.6368, 0.527, 0.1227], ["W", 0.9707, 0.3597, 0.0624], ["S", 0.6361, 0.0295, 0.0003], ["S", 0.637, 0.0261, 0.1223], ["Al", 0.6981, 0.5559, 0.4723], ["Mg", 0.7914, 0.3327, 0.7312], ["Al", 0.5881, 0.2569, 0.4681], ["Mg", 0.7649, 0.2081, 0.5785], ["Al", 0.2833, 0.0707, 0.6942], ["Mg", 0.3161, 0.2917, 0.307], ["O", 0.1907, 0.3984, 0.5429], ["Mg", 0.3043, 0.0745, 0.5622], ["Mg", 0.9394, 0.0118, 0.4121], ["O", 0.6748, 0.7143, 0.6502], ["Mg", 0.4009, 0.5434, 0.5453], ["Al", 0.0095, 0.227, 0.3028], ["O", 0.6282, 0.403, 0.5139], ["Al", 0.0388, 0.6361, 0.7405], ["O", 0.9122, 0.521, 0.8884], ["O", 0.9015, 0.8335, 0.3812], ["Mg", 0.3641, 0.8163, 0.7445], ["O", 0.2674, 0.4004, 0.7909], ["O", 0.3931, 0.1394, 0.4742], ["O", 0.4135, 0.2422, 0.3635], ["O", 0.6442, 0.1512, 0.6984], ["Al", 0.415, 0.4966, 0.4188], ["O", 0.4671, 0.714, 0.5939], ["O", 0.9776, 0.3428, 0.4597], ["Mg", 0.944, 0.6602, 0.8373], ["O", 0.6721, 0.9006, 0.5212], ["Mg", 0.8941, 0.906, 0.6608], ["O", 0.9682, 0.253, 0.7564], ["O", 0.7262, 0.8987, 0.8018], ["O", 0.8686, 0.8709, 0.5795], ["O", 0.6468, 0.2812, 0.6019], ["O", 0.9323, 0.2881, 0.3516], ["Al", 0.6215, 0.9957, 0.3969], ["Al", 0.6628, 0.0127, 0.6748], ["O", 0.3876, 0.1189, 0.639], ["O", 0.4007, 0.8888, 0.5331], ["Al", 0.2608, 0.8259, 0.3348], ["Mg", 0.5593, 0.5653, 0.2949], ["Mg", 0.9112, 0.0968, 0.808], ["O", 0.5545, 0.1121, 0.4102], ["O", 0.8447, 0.0536, 0.6769], ["Al", 0.2536, 0.2283, 0.7849], ["O", 0.6326, 0.3919, 0.6991], ["O", 0.3598, 0.0094, 0.7425], ["O", 0.9558, 0.0508, 0.8827], ["O", 0.3235, 0.2489, 0.7184], ["Al", 0.4175, 0.5661, 0.7734], ["Al", 0.7133, 0.6981, 0.5824], ["O", 0.1409, 0.2873, 0.6587], ["O", 0.7849, 0.0542, 0.4289], ["O", 0.3973, 0.2212, 0.8126], ["O", 0.6735, 0.2853, 0.3241], ["Mg", 0.5861, 0.7555, 0.469], ["Al", 0.7489, 0.4435, 0.3631], ["Al", 0.0349, 0.9085, 0.7535], ["O", 0.6873, 0.195, 0.5016], ["O", 0.1912, 0.5254, 0.3936], ["O", 0.8314, 0.1923, 0.8609], ["O", 0.1924, 0.6282, 0.739], ["O", 0.6185, 0.8845, 0.8957], ["Mg", 0.0645, 0.4682, 0.5248], ["Al", 0.2187, 0.7593, 0.5482], ["O", 0.2436, 0.805, 0.4081], ["O", 0.3889, 0.5989, 0.4668], ["O", 0.6163, 0.6201, 0.4227], ["Al", 0.0063, 0.4248, 0.3985], ["O", 0.3041, 0.3281, 0.4459], ["O", 0.5267, 0.8463, 0.6968], ["Mg", 0.1324, 0.2259, 0.4967], ["O", 0.1786, 0.3629, 0.2977], ["O", 0.404, 0.5537, 0.7031], ["O", 0.6508, 0.2761, 0.7914], ["O", 0.8742, 0.2045, 0.2585], ["Mg", 0.7574, 0.5883, 0.6756], ["O", 0.6527, 0.7563, 0.3202], ["O", 0.087, 0.0712, 0.7871], ["O", 0.663, 0.4029, 0.4234], ["O", 0.1623, 0.8809, 0.5452], ["Al", 0.8286, 0.1845, 0.4776], ["Al", 0.4807, 0.1181, 0.7937], ["O", 0.0993, 0.8249, 0.3306], ["Mg", 0.9894, 0.8458, 0.517], ["O", 0.1003, 0.9664, 0.6896], ["O", 0.9473, 0.6042, 0.6813], ["Al", 0.9733, 0.2326, 0.6882], ["O", 0.4039, 0.5046, 0.3497], ["O", 0.9315, 0.4921, 0.7843], ["Mg", 0.7913, 0.3488, 0.8483], ["Al", 0.3103, 0.1829, 0.4208], ["Al", 0.5004, 0.1501, 0.348], ["O", 0.7162, 0.5605, 0.3307], ["O", 0.1799, 0.6501, 0.4924], ["Al", 0.7392, 0.7462, 0.7878], ["O", 0.2797, 0.6885, 0.3081], ["O", 0.7605, 0.9687, 0.2208], ["Al", 0.2911, 0.6796, 0.4372], ["O", 0.854, 0.7965, 0.7336], ["Al", 0.9923, 0.5195, 0.6296], ["O", 0.9732, 0.0082, 0.4868], ["O", 0.7788, 0.5875, 0.5986], ["Al", 0.8524, 0.9889, 0.5361], ["O", 0.5841, 0.5772, 0.7807], ["O", 0.1504, 0.6332, 0.5986], ["Al", 0.7759, 0.2088, 0.3119], ["Mg", 0.3923, 0.9563, 0.4582], ["O", 0.6182, 0.632, 0.524], ["O", 0.8995, 0.4327, 0.5684], ["O", 0.6327, 0.2464, 0.9018], ["Mg", 0.5611, 0.3861, 0.7708], ["Mg", 0.6353, 0.0731, 0.8935], ["Al", 0.2057, 0.299, 0.5925], ["Mg", 0.0136, 0.7284, 0.4027], ["Al", 0.5657, 0.2316, 0.6604], ["Mg", 0.7589, 0.9397, 0.297], ["O", 0.4282, 0.7166, 0.7998], ["Mg", 0.1037, 0.4444, 0.7763], ["O", 0.5137, 0.9953, 0.8263], ["Al", 0.3259, 0.3815, 0.6775], ["O", 0.9295, 0.3568, 0.6656], ["O", 0.3827, 0.4146, 0.6127], ["Al", 0.7329, 0.7042, 0.3662], ["Mg", 0.7873, 0.8683, 0.8878], ["Al", 0.0744, 0.971, 0.336], ["O", 0.6401, 0.0177, 0.6077], ["O", 0.1989, 0.0887, 0.2861], ["O", 0.1425, 0.0652, 0.3978], ["O", 0.8211, 0.7371, 0.8458], ["O", 0.9613, 0.0531, 0.323], ["O", 0.0677, 0.7809, 0.7806], ["O", 0.4536, 0.4048, 0.2526], ["Al", 0.5079, 0.7011, 0.6598], ["Al", 0.2621, 0.5326, 0.3291], ["Al", 0.5624, 0.8641, 0.8303], ["O", 0.4902, 0.8406, 0.4264], ["O", 0.8799, 0.6793, 0.4726], ["O", 0.1831, 0.1541, 0.5601], ["O", 0.3916, 0.9958, 0.3171], ["Al", 0.5393, 0.8843, 0.5643], ["O", 0.8976, 0.1652, 0.54], ["O", 0.9272, 0.523, 0.382], ["O", 0.6719, 0.0343, 0.3313], ["Al", 0.7372, 0.4331, 0.5667], ["H", 0.8142, 0.0781, 0.2272], ["H", 0.2655, 0.0548, 0.2821], ["H", 0.8148, 0.9446, 0.1978], ["H", 0.4337, 0.3843, 0.2163], ["H", 0.5499, 0.2545, 0.8976], ["H", 0.898, 0.197, 0.887], ["H", 0.8794, 0.5226, 0.9231], ["H", 0.0428, 0.0498, 0.8818]]}, "definitions": "The barrier for holes is the channel's valence edge less the insulator's, and that for electrons is the insulator's conduction edge less the channel's. By our own rule, the glass's valence edge passes over one filled level for every 20 anions, which in oxides usually puts it 0.2 to 0.7 eV under the highest, and with nitrogen can put it further. Its conduction edge passes over up to as many empty levels that are spread over fewer than ten atoms.", "run_times": ["r²SCAN and HSE06 on the channel in our DFT code, 2 runs (3 to 12 atoms): 22 to 28 s each on 16 vCPUs (AMD EPYC, Intel Xeon).", "melt, quench and vibrations of the glass with PET-MAD, 6 runs (131 atoms): 1,795 to 3,274 s each on 4 vCPUs (AMD EPYC, Intel Xeon).", "r²SCAN relaxation of the glass in our DFT code, 6 runs (131 atoms): 74 to 202 s each on 16 vCPUs (AMD EPYC, Intel Xeon).", "levels of the glass in our DFT code, once with HSE06 and twice with dielectric-dependent PBE0, 6 runs (131 atoms): 227 to 406 s each on 16 vCPUs (AMD EPYC).", "melt and quench of the film with PET-MAD, 16 runs (150 atoms): 1,201 to 4,047 s each on 4 vCPUs (AMD EPYC, Intel Xeon).", "relaxation of the sheet on the film with PET-MAD and D3, 16 runs (186 atoms): 597 to 1,230 s each on 4 vCPUs (AMD EPYC).", "r²SCAN+rVV10 relaxation of the stack in our DFT code, 16 runs (186 atoms): 49 to 216 s each on 16 vCPUs (AMD EPYC, Intel Xeon)."]}